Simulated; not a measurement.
{"formula": "Ti5Te4", "space_group": "I4/m", "property": "a calculation that gave no result", "of": {"calculation": "a metal's optical spectrum", "settings": {"wavelength": 633, "thickness": 10, "windows": true}}, "method": {"name": "a metal's optical spectrum, for the crystal as relaxed in r²SCAN", "program": "dft"}, "caution": "The crystal's structure or ground state is in some doubt; see the notes after the results.", "structure": {"cell": {"a": 10.304, "c": 3.928}, "sites": [["Ti", "2a", 0, 0, 0], ["Ti", "8h", 0.3184, 0.3927, 0], ["Te", "8h", 0.0684, 0.2723, 0]], "relaxed_in": "r²SCAN", "starting_structure": "a measured one from the Crystallography Open Database"}, "ground_state": {"method": "r²SCAN", "program": "dft", "energy_above_hull_meV_per_atom": 0, "magnetic_order": "antiferromagnetic"}, "notes_on_the_results": {"notes": ["It was stopped before it finished.", "The remaining notes are on the crystal's structure and ground state.", "Its volume ends 7% larger than in the measured structure from which it began, which is beyond the usual error.", "Only some starts reach its moments, and DFT often gives such a metal moments that the real one lacks, so this one's may not be real.", "In its magnetic order, a distortion strains the crystal by up to 1.6% and shifts atoms by up to 0.07 Å, which is averaged out in the structure that is given."]}, "run_times": {"this_calculation": ["r²SCAN single point with independent-particle optics, unfinished (18 atoms, 324 k-points, 167 empty bands, spin-polarised): 13 h on 16 vCPUs (Intel Xeon)."]}}